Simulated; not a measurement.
{"formula": "C11H17NO5", "space_group": "P2_1", "property": "Bader charges", "method": {"name": "r²SCAN+rVV10, with Bader's analysis of the density", "program": "our DFT code", "known_error": "In our tests on over 100 crystals, our DFT code's and VASP's mean charges of an element differed by 0.01 e in the median, and by about 0.3 e at most, in perchlorates, where our DFT code's match a calculation with all the electrons."}, "notes": ["Sites are numbered by element in the order of the structure's list, and are given only where an element's atoms differ by 0.05 e or more.", "A Bader charge is not an oxidation state: in a salt it's usually smaller, and in an alloy it also counts how the atoms share the space.", "Our own script averages the atoms' charges, and gives any maximum of the density on a bond between two like atoms of a non-metal or metalloid to those atoms.", "The remaining notes are on the crystal's structure and ground state.", "In a crystal of molecules, the gap in r²SCAN+rVV10 was typically 35 to 45% narrower than by G₀W₀ in our tests."], "structure": {"cell": {"a": 6.813, "b": 8.656, "c": 10.325, "beta": 104.17}, "sites": [["C", "2a", 0.0224, 0, 0.1087], ["C", "2a", 0.0395, 0.3609, 0.5762], ["C", "2a", 0.0655, 0.6128, 0.819], ["C", "2a", 0.2224, 0.5088, 0.2738], ["C", "2a", 0.2506, 0.9767, 0.1681], ["C", "2a", 0.2559, 0.7917, 0.3483], ["C", "2a", 0.3149, 0.6643, 0.2583], ["C", "2a", 0.3231, 0.8479, 0.0897], ["C", "2a", 0.3675, 0.1225, 0.1538], ["C", "2a", 0.372, 0.7775, 0.4928], ["C", "2a", 0.3851, 0.059, 0.7875], ["H", "2a", -0.0009, 0.5432, 0.9933], ["H", "2a", 0.0178, 0.9794, 0.4378], ["H", "2a", 0.0077, 0.3016, 0.4799], ["H", "2a", 0.0567, 0.3899, 0.8943], ["H", "2a", 0.0582, 0.515, 0.2468], ["H", "2a", 0.2023, 0.3629, 0.6193], ["H", "2a", 0.2361, 0.106, 0.7854], ["H", "2a", 0.2708, 0.4252, 0.2092], ["H", "2a", 0.272, 0.47, 0.3771], ["H", "2a", 0.2667, 0.8649, 0.9824], ["H", "2a", 0.319, 0.6772, 0.5384], ["H", "2a", 0.3474, 0.8809, 0.5469], ["H", "2a", 0.3694, 0.942, 0.7469], ["H", "2a", 0.4756, 0.0558, 0.8905], ["H", "2a", 0.4887, 0.8433, 0.1144], ["H", "2a", 0.5103, 0.1374, 0.2314], ["H", "2a", 0.4673, 0.2647, 0.5009], ["O", "2a", 0.0454, 0.7788, 0.3301], ["O", "2a", 0.2408, 0.7063, 0.121], ["O", "2a", 0.3062, 0.9424, 0.307], ["O", "2a", 0.3138, 0.2131, 0.0631], ["O", "2a", 0.4725, 0.1611, 0.7084], ["N", "2a", 0.134, 0.7048, 0.762]], "relaxed_in": "r²SCAN+rVV10", "starting_structure": "a measured one from the Crystallography Open Database"}, "values": {"mean_charges_e": {"C": 0.54, "H": 0.06, "O": -1.13, "N": -1.32}, "charges_of_unlike_sites_e": {"C1": 0.08, "C2": 0.44, "C3": 0.95, "C4": -0.02, "C5": 0.52, "C6": 1.01, "C7": 1.02, "C8": 0.49, "C9": 1.03, "C10": -0.02, "C11": 0.44, "H1": 0.13, "H2": 0.04, "H3": 0.05, "H4": 0.14, "H5": 0.05, "H6": 0.06, "H7": 0.06, "H8": 0.04, "H9": 0.03, "H10": 0.07, "H11": 0.03, "H12": 0.04, "H13": 0.04, "H14": 0.04, "H15": 0.06, "H16": 0.1, "H17": 0.06, "O1": -1.13, "O2": -1.1, "O3": -1.1, "O4": -1.18, "O5": -1.13}, "mean_basin_volumes_Å3": {"C": 7.7, "H": 6.5, "O": 14.3, "N": 22.3}}, "ground_state": {"method": "r²SCAN+rVV10", "program": "our DFT code", "energy_above_hull_meV_per_atom": 255, "magnetic_order": "none"}, "notes_on_the_results": {"notes": ["The basins leave out 2% of the cell, where the density is under 0.001 electrons per bohr³.", "The remaining notes are on the crystal's structure and ground state.", "Its volume ends 5% smaller than in the measured structure from which it began. The calculation leaves out thermal and zero-point expansion."]}, "run_times": {"this_property": ["Our DFT code, r²SCAN+rVV10 single point with Bader charges (68 atoms, 72 k-points): 68 s on 16 vCPUs (Intel Xeon)."]}}